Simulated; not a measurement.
{"material": "CaRh2Si2", "space_group": "I4/mmm (139)", "method": "Plane-wave PAW DFT in our DFT code, on a perfect, fully ordered crystal, which may really be disordered, or stable only at another pressure or temperature. The main method, r²SCAN, relaxed it at 0 K within its space group, and searched its primitive cell for a lower electronic or magnetic state. Its Fermi surface is in r²SCAN, PBEsol, LAK (the meta-GGA of Lebeda, Aschebrock and Kümmel), HSE06 and r²SCAN with spin–orbit coupling, all from that structure and any moments, with no further search. Spin–orbit coupling is left out unless it's named. The interpolated bands were cut into sheets at a row of energies, for a thermal mean at 295 K, and Chambers's formula was summed over the electrons' semiclassical orbits on them, without magnetic breakdown. Except in any section on phonons, the scattering isn't calculated. Every state is assumed to have either the same mean free path λ or the same relaxation time, whose size then cancels from the weak-field Hall coefficient.", "definitions": "The Hall tensor R is that of E = (R B) × J, and is negative for electrons. Its mean is a third of its trace. The Hall density is 1/|eR|, from that mean, and counts the carriers only for a single round pocket. ρλ is the resistivity times an equal path, and its mean is that of the mean conductivity. The Hall mobility is the size of the mean R over the mean resistivity, so in an anisotropic metal it mixes directions. It's left out where the anisotropy is extreme, or puts it above the mobility for every choice of axes. The ballistic conductance is per area of the named plane. x lies along a, y in the plane of a and b, and z at right angles to both.", "tests": "Our tests, as shares of a Hall tensor's largest component (or of 0.5e-10 m³/C, if that is more), for assumed scattering: in the main method, finer meshes and sheets moved about 4,000 metals' tensors at 0 K by a median 0.3%, about one in 100 by over 10%, and the worst by 56%. Our own sum over the triangles stands in for the orbits where the usual sheets failed, where ρλ differs over tenfold between directions, or where the tensors at 0 and 295 K lie very far apart. In PBEsol, VASP with BoltzTraP2 repeated 131 cells of up to 8 atoms within a median 2.5% for equal paths and 5% for equal times, though a tenth were over about 20% off, and the worst 73%. The finer settings moved the mean transverse magnetoresistance at 100 T nm by a median 0.3% of itself and up to 20%, where it's over 0.001%. HSE06's k-mesh is twice as coarse as the others', and neither it nor the phonons' meshes were tested.", "lab_check": "Our Hall coefficients missed their lab check, which was fixed beforehand for equal paths. In 15 nonmagnetic compounds at room temperature, two of them silicides and none an aluminide, the main method's differed from the measured ones by a median 59%, with one sign wrong, and 5 of 14 elements' signs were wrong too. For equal times the compounds' differed by 57%, with no sign wrong. With the phonons' own scattering they differed by 39%, with no sign wrong, in the 14 that gave a value. Most of the measurements are of films or were read off figures, and three doubtful ones were left out. Other studies of three of our worst misses, which we looked for only afterwards, differ from those used by up to tenfold and lie nearer to ours, so these figures may overstate our errors up to twofold.", "series": ["Crystals in I4/mmm with 2 Rh, 2 Si and 1 X in the primitive cell: Hall coefficients", "Crystals in I4/mmm with 1 Ca, 2 Si and 2 X in the primitive cell: Hall coefficients", "Crystals in I4/mmm with 1 Ca, 2 Rh and 2 X in the primitive cell: Hall coefficients"], "doubts": ["Some of these results are doubtful; see the notes after them."], "with_the_phonons'_scattering": "Its phonons weren't calculated, so its stability is unchecked too.", "Hall_coefficient_at_295_K_for_assumed_scattering_1e-10_m3_C": {"r²SCAN": {"equal_mean_free_paths": {"field along a": 2.06, "field along c": -4.18, "mean": -0.02}, "equal_relaxation_times": {"field along a": 3.43, "field along c": -0.207, "mean": 2.22}}, "PBEsol": {"equal_mean_free_paths": {"field along a": 1.87, "field along c": -5.17, "mean": -0.476}, "equal_relaxation_times": {"field along a": 3.4, "field along c": -0.623, "mean": 2.06}}, "LAK": {"equal_mean_free_paths": {"field along a": 2.02, "field along c": -2.5, "mean": 0.515}, "equal_relaxation_times": {"field along a": 3.35, "field along c": 0.056, "mean": 2.25}}, "HSE06": {"equal_mean_free_paths": {"field along a": 1.95, "field along c": -2.38, "mean": 0.51}, "equal_relaxation_times": {"field along a": 3.17, "field along c": -0.47, "mean": 1.95}}, "r²SCAN with spin–orbit coupling": {"equal_mean_free_paths": {"field along a": 2.11, "field along c": -4.27, "mean": -0.02}, "equal_relaxation_times": {"field along a": 3.49, "field along c": -0.321, "mean": 2.22}}}, "its_mean_for_equal_paths": {"sign": "The methods disagree on its sign.", "range_across_methods_1e-10_m3_C": 0.991, "as_percent_of_their_mean_size": 320.0, "equal_times_give_the_opposite_sign_in": ["PBEsol"]}, "from_that_mean": {"LAK": {"sign": "as of holes", "Hall_density_1e22_per_cm3": 12.1, "Hall_density_per_atom": 2.01, "Hall_mobility_for_each_nm_of_path_cm2_V_s": 0.31}, "HSE06": {"sign": "as of holes", "Hall_density_1e22_per_cm3": 12.2, "Hall_density_per_atom": 2.03, "Hall_mobility_for_each_nm_of_path_cm2_V_s": 0.303}}, "by_band_in_r²SCAN_for_equal_paths": {"about": "The bands near the Fermi level, upwards in energy, but for those with next to no part. Two that a screw axis sticks together on a face of the zone count as one.", "bands": [{"percent_of_the_conductivity": 51.1, "part_of_the_mean_Hall_coefficient_1e-10_m3_C": 2.12}, {"percent_of_the_conductivity": 48.9, "part_of_the_mean_Hall_coefficient_1e-10_m3_C": -2.14}]}, "magnetoresistance": {"about": "The rise of the resistivity in a field, in % and to no finer than 0.001, for equal paths. It depends only on the field times the path. A mean is over fields and currents along x, y and z. These values have no lab check.", "transverse_mean": {"r²SCAN": {"100 T nm": 0.57, "1000 T nm": 16.0}, "PBEsol": {"100 T nm": 0.68, "1000 T nm": 18.0}, "LAK": {"100 T nm": 0.44, "1000 T nm": 15.0}, "HSE06": {"100 T nm": 0.39, "1000 T nm": 14.0}, "r²SCAN with spin–orbit coupling": {"100 T nm": 0.55, "1000 T nm": 16.0}}, "longitudinal_mean": {"r²SCAN": {"100 T nm": 0.16, "1000 T nm": 7.8}, "PBEsol": {"100 T nm": 0.16, "1000 T nm": 8.0}, "LAK": {"100 T nm": 0.15, "1000 T nm": 7.8}, "HSE06": {"100 T nm": 0.15, "1000 T nm": 7.5}, "r²SCAN with spin–orbit coupling": {"100 T nm": 0.15, "1000 T nm": 7.8}}, "in_r²SCAN_at_100_T_nm": {"field along x": {"current along x": 0.15, "current along y": 0.35, "current along z": 0.71}, "field along y": {"current along x": 0.35, "current along y": 0.15, "current along z": 0.71}, "field along z": {"current along x": 0.66, "current along y": 0.66, "current along z": 0.17}}}, "Fermi_surface": {"r²SCAN": {"rho_lambda_1e-16_ohm_m2": {"along a": 18.9, "along c": 13.2, "mean": 16.5}, "mean_speed_1e5_m_s": 7.13, "ballistic_conductance_1e15_S_m2": {"(001)": 0.529, "(100)": 0.422, "(110)": 0.417, "(101)": 0.439, "(111)": 0.424}}, "PBEsol": {"rho_lambda_1e-16_ohm_m2": {"along a": 18.5, "along c": 12.9, "mean": 16.2}, "mean_speed_1e5_m_s": 6.68, "ballistic_conductance_1e15_S_m2": {"(001)": 0.539, "(100)": 0.431, "(110)": 0.426, "(101)": 0.448, "(111)": 0.434}}, "LAK": {"rho_lambda_1e-16_ohm_m2": {"along a": 19.1, "along c": 13.1, "mean": 16.6}, "mean_speed_1e5_m_s": 7.26, "ballistic_conductance_1e15_S_m2": {"(001)": 0.532, "(100)": 0.42, "(110)": 0.413, "(101)": 0.436, "(111)": 0.42}}, "HSE06": {"rho_lambda_1e-16_ohm_m2": {"along a": 19.8, "along c": 12.9, "mean": 16.8}, "mean_speed_1e5_m_s": 8.48, "ballistic_conductance_1e15_S_m2": {"(001)": 0.535, "(100)": 0.408, "(110)": 0.4, "(101)": 0.428, "(111)": 0.409}}, "r²SCAN with spin–orbit coupling": {"rho_lambda_1e-16_ohm_m2": {"along a": 18.9, "along c": 13.3, "mean": 16.6}, "mean_speed_1e5_m_s": 7.09, "ballistic_conductance_1e15_S_m2": {"(001)": 0.526, "(100)": 0.422, "(110)": 0.415, "(101)": 0.438, "(111)": 0.423}}}, "at_0_K": {"Hall_coefficient_1e-10_m3_C": {"r²SCAN": {"equal_mean_free_paths": {"field along a": 2.11, "field along c": -2.31, "mean": 0.635}, "equal_relaxation_times": {"field along a": 3.46, "field along c": 0.173, "mean": 2.37}}}, "largest_change_of_a_component_with_finer_meshes_and_sheets_in_r²SCAN": {"equal_mean_free_paths": {"1e-10_m3_C": 0.001, "percent_of_the_largest_component": 0.1}, "equal_relaxation_times": {"1e-10_m3_C": 0.003, "percent_of_the_largest_component": 0.1}}}, "copper_calculated_likewise": {"Hall_coefficient_at_295_K_1e-10_m3_C": {"with_the_phonons'_scattering": {"r²SCAN": -0.399, "PBEsol": -0.389, "RPBE": -0.477}, "equal_mean_free_paths": {"r²SCAN": -0.357, "PBEsol": -0.358, "LAK": -0.35, "HSE06": -0.375}, "equal_relaxation_times": {"r²SCAN": -0.452, "PBEsol": -0.453, "LAK": -0.444, "HSE06": -0.472}}, "transverse_magnetoresistance_at_100_T_nm_percent": {"r²SCAN": 0.027, "PBEsol": 0.027, "LAK": 0.027, "HSE06": 0.028}}, "structure_in_r²SCAN": {"conventional_cell": {"lengths_A": [4.0732, 4.0732, 10.0069], "angles_deg": [90.0, 90.0, 90.0]}, "primitive_vectors_A": [[-2.0366, 2.0366, 5.0035], [2.0366, -2.0366, 5.0035], [2.0366, 2.0366, -5.0035]], "fractional_sites": [["Ca", 0.0, 0.0, 0.0], ["Rh", 0.75, 0.25, 0.5], ["Rh", 0.25, 0.75, 0.5], ["Si", 0.3727, 0.3727, 0.0], ["Si", 0.6273, 0.6273, 0.0]]}, "notes_on_the_results": {"doubts": ["In HSE06 the program warned of a possible lower state, with a gap or unpaired spins, though true metals can get that warning too. None was searched for.", "The mean Hall coefficient's sign depends on the scattering: r²SCAN's for equal paths is the opposite of that for equal times, and so may be wrong.", "In r²SCAN its bands' parts of the mean Hall coefficient for equal paths nearly cancel, so unequal scattering could change even its sign."]}, "run_times": ["r²SCAN relaxation of the crystal, with a search for lower electronic states, in our DFT code (5 atoms): 289 s on 32 vCPUs (Intel Xeon).", "r²SCAN Fermi sheets at 295 K, with their orbits in a magnetic field, in our DFT code (5 atoms): 122 s on 16 vCPUs (Intel Xeon).", "r²SCAN Fermi sheets at 0 K, with their orbits in a magnetic field, in our DFT code, 2 runs (5 atoms): 24 to 127 s each on 16 vCPUs (AMD EPYC, Intel Xeon).", "PBEsol Fermi sheets at 295 K, with their orbits in a magnetic field, in our DFT code (5 atoms): 101 s on 16 vCPUs (Intel Xeon).", "LAK Fermi sheets at 295 K, with their orbits in a magnetic field, in our DFT code (5 atoms): 153 s on 16 vCPUs (Intel Xeon).", "HSE06 Fermi sheets at 295 K, with their orbits in a magnetic field, in our DFT code (5 atoms): 152 s on 16 vCPUs (Intel Xeon).", "r²SCAN with spin–orbit coupling Fermi sheets at 295 K, with their orbits in a magnetic field, in our DFT code (5 atoms): 112 s on 16 vCPUs (Intel Xeon)."]}